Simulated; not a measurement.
{"formula": "Mn2CrSe3S", "space_group": "Cm", "property": "orbital make-up of the electronic states", "method": {"name": "r²SCAN, with Löwdin's projections of the states", "program": "our DFT code", "known_error": "In our tests on 61 crystals, our DFT code and VASP agreed within 0.05 eV on a centre and 1 point on a share nine times in ten, but another choice of orbitals often changes a share by 10 to 60% of itself, and typically moves a centre by 0.1 eV, or by 0.3 for an early metal's d and 0.7 for a metal's p."}, "notes": ["Our DFT code projects the states on free atoms' orbitals, made orthogonal by Löwdin's method, and our own script averages over energy, so counts and shares are approximate.", "A shell's centre is the mean energy of the middle 80% of its filled states, over all its element's atoms, and its marks are the means around their 10% and 90% points. Its count includes its share of the bonds, so a formally empty shell has one too.", "Energies are from the Fermi level, and states are counted down to −12 eV, or −17 for Cr 3d, Se 4p and S 3p. A shell may have gaps between its marks, so its centre is a mean and needn't be a level. Weight in a distant band can pull a mark far out, and the centre too.", "Densities of states are of both spins, and are converged to about 5%, except beside narrow peaks and in dips. Those at the Fermi level are averaged over about 0.1 eV, so beside a steep edge they take in its tail.", "The rest of the states lies in shells that aren't named, such as most elements' outer s, or in no orbital, as between the atoms. Most metals' empty p shells aren't projected on, so their neighbours' counts and shares take in part of that weight.", "These states are calculated without spin–orbit coupling, which would split Se 4p.", "The remaining notes are on the crystal's structure and ground state.", "Without a U, r²SCAN can turn an insulating sulfide or selenide with moments into a metal, as r²SCAN did GaV₄S₈ in our tests, though most such metals had no gap in HSE06 either.", "r²SCAN can give a metal moments that are too large, or that the real one lacks, and can choose the wrong order."], "caution": "The crystal's structure or ground state is in some doubt; see the notes after the results.", "values": {"filled_shells": {"Mn 3d": {"electrons_per_atom": 5.3, "centre_eV": -3.36, "lower_mark_eV": -4.8, "upper_mark_eV": -1.4}, "Cr 3d": {"electrons_per_atom": 4.8, "centre_eV": -2.48, "lower_mark_eV": -5.2, "upper_mark_eV": -1.1}, "Se 4p": {"electrons_per_atom": 4.7, "centre_eV": -3.23, "lower_mark_eV": -5.4, "upper_mark_eV": -1.0}, "S 3p": {"electrons_per_atom": 4.8, "centre_eV": -3.58, "lower_mark_eV": -5.5, "upper_mark_eV": -1.2}}, "states_at_the_fermi_level_per_eV_per_atom": 0.25, "mean_states_per_eV_per_atom_in_ranges_from_the_fermi_level": {"−1.5 to 0 eV": 0.51, "−0.3 to 0 eV": 0.29, "0 to 0.3 eV": 0.2, "0 to 1.5 eV": 0.24}, "shares_at_the_fermi_level_percent": {"Se 4p": 46, "Mn 3d": 32, "S 3p": 12, "Cr 3d": 5, "the rest": 5}, "states_at_the_fermi_level_per_eV_per_atom_of_its_element": {"Mn 3d": 0.28, "Cr 3d": 0.088, "Se 4p": 0.27, "S 3p": 0.21}}, "structure": {"cell": {"a": 13.532, "b": 3.656, "c": 6.338, "beta": 117.81}, "sites": [["Mn", "2a", 0, 0, 0], ["Mn", "2a", 0.2638, 0, 0.2138], ["Cr", "2a", 0.5205, 0, 0.4701], ["Se", "2a", 0.1412, 0, 0.445], ["Se", "2a", 0.6255, 0, 0.9292], ["Se", "2a", 0.8985, 0, 0.5287], ["S", "2a", 0.3958, 0, 0.0519]], "relaxed_in": "r²SCAN", "starting_structure": "a calculated one, made by putting other elements into a structure from the Materials Project or the Crystallography Open Database and relaxing it with the learned potential PET-OMat"}, "ground_state": {"method": "r²SCAN", "program": "our DFT code", "energy_above_hull_meV_per_atom": 41, "magnetic_order": "antiferromagnetic"}, "notes_on_the_results": {"notes": ["Within 1.5 eV of the Fermi level the density of states, per eV and atom and averaged over about 0.1 eV, is highest (0.77) at −1.35 eV. Within 1.5 eV of the Fermi level it is lowest (0.006) at +0.70 eV.", "The remaining notes are on the crystal's structure and ground state.", "In its magnetic order, a distortion strains the crystal by up to 1.4% and shifts atoms by up to 0.05 Å, which is averaged out in the structure that is given."]}, "run_times": {"this_property": ["Our DFT code, r²SCAN single point with density of states (14 atoms, 252 k-points, 1,584-point k-mesh for the density of states, spin-polarised): 5.1 min on 16 vCPUs (AMD EPYC)."]}}